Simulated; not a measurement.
{"formula": "WMo2Se6", "space_group": "P3m1", "property": "lattice thermal conductivity", "of": {"temperature_K": 300}, "method": {"name": "harmonic phonons by finite displacements in r²SCAN+rVV10", "program": "Our DFT code for the forces and phonopy 4.13 for the interpolation, with our own scripts for the force constants and sums", "known_error": "In our tests of r²SCAN, 11 of 136 crystals with a measured structure had an imaginary mode, and in 7 crystals whose lowest mode was at 20i to 73i cm⁻¹, VASP's lay within 9 cm⁻¹ of it."}, "notes": ["The values leave out spin–orbit coupling."], "caution": "Some of these results are doubtful; see the notes after them.", "structure": {"cell": {"a": 3.303, "c": 20.275}, "sites": [["W", "1a", 0, 0, 0], ["Mo", "1a", 0, 0, 0.3535], ["Mo", "1b", "1/3", "2/3", 0.6765], ["Se", "1a", 0, 0, 0.5947], ["Se", "1a", 0, 0, 0.7583], ["Se", "1b", "1/3", "2/3", 0.0821], ["Se", "1b", "1/3", "2/3", 0.2718], ["Se", "1b", "1/3", "2/3", 0.4353], ["Se", "1b", "1/3", "2/3", 0.9179]], "relaxed_in": "r²SCAN+rVV10", "starting_structure": "a calculated one from the Alexandria database"}, "values": {"conductivity_W_per_m_K": null}, "ground_state": {"method": "r²SCAN+rVV10", "program": "our DFT code", "energy_above_hull_meV_per_atom": 9, "magnetic_order": "none"}, "notes_on_the_results": {"notes": ["No conductivity was calculated, since the Boltzmann equation needs every phonon to be real.", "There are imaginary modes at 1 of the 4 wavevectors that were calculated. The lowest calculated mode is 9i cm⁻¹ at A. It has 56% of its kinetic energy on Se, 22% on Mo and 22% on W, and moves the atoms mostly perpendicular to c. So the crystal would probably distort at 0 K, unless zero-point motion prevents it. Heat can make such a structure stable, which harmonic phonons can't show.", "The remaining notes are on the crystal's structure and ground state.", "At its size, the gap in r²SCAN+rVV10 is typically 20 to 40% too narrow, by our tests, and can be under half the real one."]}, "run_times": {"this_property": ["Our DFT code, r²SCAN+rVV10 single point (9 atoms, 200 k-points): 19 s on 4 vCPUs (AMD EPYC).", "Our DFT code, r²SCAN+rVV10 single point, 63 runs: from 11 s (9 atoms, 200 k-points) to 31 s (18 atoms, 100 k-points) on 16 vCPUs (AMD EPYC), summing to 24 min.", "Our DFT code, r²SCAN DFPT permittivity and Born charges with their ground state (9 atoms, 144 k-points, further k-points of its own for the field's response): 29 s on 16 vCPUs (AMD EPYC).", "phonopy, phonon spectrum and thermal properties from given force constants (9 atoms): 2 s on 4 vCPUs (AMD EPYC).", "phonopy, phonon density of states from given force constants (9 atoms): 2 s on 4 vCPUs (AMD EPYC).", "Together these used 6.6 vCPU-hours."]}}